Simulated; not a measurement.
{"formula": "EuSe", "space_group": "Fm-3m", "property": "the elastic constants, and the bulk, shear and Young's moduli", "method": {"name": "small strains, starting from the crystal as relaxed in optB88-vdW", "program": "VASP 6.6.1", "run_in": "optB88-vdW", "as_run": ["VASP strained the relaxed crystal, in optB88-vdW."], "in_general": "The cell is strained slightly along each independent direction, its atoms are relaxed, and the elastic constants are read from the stresses, in the ground state's own method and magnetic order. The moduli are Hill's means for a dense polycrystal at 0 K. They say how a perfect crystal gives at first, and nothing of when it yields or breaks. Our DFT code, VASP or ABINIT gives the forces and stresses, and our own scripts fit the constants to them. Outside our DFT code they also relax the atoms, and they correct VASP's stress for its cutoff.", "caveats": ["The ground state's runs didn't search the filling of the open d or f shell, so a state of lower energy, perhaps with a gap, may have been missed."]}, "notes": ["VASP strained the relaxed crystal, in optB88-vdW."], "values": {"bulk_modulus_in_GPa": 48, "shear_modulus_in_GPa": 33, "Young's_modulus_in_GPa": 81}, "structure": {"cell": {"a": 6.085}, "sites": [["Eu", "4a", 0, 0, 0], ["Se", "4b", 0.5, 0.5, 0.5]], "relaxed_in": "optB88-vdW", "starting_structure": "a measured one from the Crystallography Open Database"}, "notes_on_the_results": {"notes": ["Elastic constants in GPa (atoms relaxed under strains of about 2%): C₁₁ = 127, C₁₂ = 8.2, C₄₄ = 22.4.", "A polycrystal, by Hill's mean: bulk modulus 47.7 GPa, shear modulus 33.5 GPa, Young's modulus 81.4 GPa, Poisson's ratio 0.22."]}, "run_times": {"this_calculation": ["The learned potential PET-OMat, finite-difference Hessian to precondition DFT's relaxation, 3 runs (2 atoms): 2 s each on 4 vCPUs (AMD EPYC), summing to 6 s.", "VASP, optB88-vdW relaxation in a fixed cell for the elastic constants, 3 runs (2 atoms, 19×19×19 k-mesh, spin-polarised, 1 step): 2.5 to 8.5 min each on 16 vCPUs, summing to 17 min.", "Together these used 4.4 vCPU-hours."]}}